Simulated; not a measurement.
{"subject": "A step of wet etching: the Ge–Ge bond of GeH₂(GeH₃)–GeH₃, attacked in water by F⁻, with 4 further water molecules", "context": "The cluster is a free molecule that stands for one site of germanium, with no lattice to hold it. The etchant is met in ammonium fluoride and buffered HF. Clusters and etchants are crossed systematically, so this needn't be a workable etch, and one step's rate isn't a film's etch rate.", "cluster_smiles": "[GeH3][GeH2:1][GeH3:2]", "etchant_smiles": "[F-:3]", "numbered_atoms": "1 is the centre, 2 leaves it, and 3 or an atom like it attacks. Protons on N, O, S and halogens are free to move, so the names are of the starting forms.", "total_charge": -1, "method": {"search": "A learned potential (OrbMol-v2), with a correction for the solvent that we fitted to DFT, searched at random for the complexes, intermediates and saddles, with protons passing directly or by way of the other molecules. It kept only paths on which the named etchant breaks the named bond, though a water may bind the centre too, and which leave the cluster's other bonds whole. So an attack by another of the molecules, on another bond or on a capping group may be faster. Most of that search ran on a quicker network that we taught to copy the potential, which then refined the lowest. All structures are closed shells, so no path by way of radicals, or of the solid's own electrons and holes, was searched.", "structures_and_vibrations": "B3LYP-D4 in PySCF, in a C-PCM continuum of water with SMD's radii (but at least 2 Å for metals), then converged the lowest candidates, followed each saddle downhill to both its ends by relaxations in short steps, and gave the vibrations, by differences of its forces. Its basis is def2-SVP on H to F, and def2-TZVP on heavier atoms without the main groups' f functions, with diffuse functions on N, chalcogens and halogens. Every structure, vibration and energy here is from DFT or beyond. ", "energies": "Final energies are single points by PySCF, in the def2-TZVPD basis with density fitting, in SMD's continuum of water at 25 °C, with SMD18's radii for Br and I and at least 2 Å for each metal. Elements past Kr have def2's scalar-relativistic core potentials, and there is no other relativity, no spin–orbit coupling and no counterpoise correction. The second continuum is C-PCM, with 1.2 times the van der Waals radii (1.32 Å for H, and at least 2.4 Å for metals) and no surface tensions. The values in a vacuum are on the same structures. There most ions with two or more negative charges don't bind their last electrons, which only the basis holds in. CCSD(T) is a composite estimate of its basis limit in a vacuum, with ωB97M-V's solvation energy added: Hartree–Fock in quadruple zeta, MP2's correlation extrapolated from triple and quadruple zeta (both by PySCF), and Psi4's DLPNO-CCSD(T) less its local MP2 in triple zeta, with its normal cut-offs, but for a tight one on pairs and looser ones on triples. The bases are jun-cc-pV(n+d)Z for H, B to F and Al to Cl, cc-pwCVnZ for the d block, and aug-cc-pwCVnZ less its highest diffuse shell for the heavier p block, with core potentials from Cu on. The d block's outer cores and the heavier p block's d shells are correlated, and other cores are frozen. On 14 small reactions of ours, the local approximation was 0.014 eV (0.6% of their mean size) from canonical CCSD(T) on average, and at most 0.04 eV (3%), and bound every complex a little too weakly.", "charges_and_bond_orders": "Charges, Wiberg's bond orders (both in intrinsic atomic orbitals) and frontier levels are ωB97M-V's in SMD. Atoms are numbered by their lines in that point's own structure, and angles are in degrees.", "free_energies": "A free energy adds to each method's energy the zero-point and thermal terms of a rigid rotor and harmonic oscillator, with Grimme's free-rotor entropy for soft modes, at 1 mol/L. Each state is the lowest arrangement that was found for it, with no symmetry number or entropy of conformers, so values are for one bond. Changes of conformer and of hydrogen bonds, the moves of protons away from an intermediate's centre or within the reactants' and products' complexes, and a metal's uptake of water are all taken to be fast.", "barriers_and_rates": "The barrier is the largest rise in free energy along the path, from the separate reactants, their complex, or any intermediate that is reached before that rise's top. B3LYP-D4, with estimated thermal terms, judges which minima off the path are so reached. But where such a minimum seemed deep enough to raise the barrier, and its way in lay within about 30 kJ/mol of that top, ωB97M-V at 25 °C settles it for all methods. Every method's barrier is along the path that is lowest by ωB97M-V, which needn't be its own lowest. Rates are Eyring's, with no tunnelling or recrossing. The continuum is that of pure water at 25 °C at every temperature, which is a rough stand-in for a hot or concentrated bath, and its own entropy is counted in the energy. Bringing molecules together costs a gas's entropy here, so a barrier from the separate reactants probably grows too fast with temperature, by roughly 15 kJ/mol in 100 K, and these rates give no reliable activation energy."}, "known_errors": "These calculations missed their check against measurements, in every method. On 31 measured rates of molecules in water, ωB97M-V's barriers are 13 kJ/mol (17%) off on average, which is over a hundredfold in rate. It orders 49 of 53 clearly different pairs of molecules' rates rightly, but its differences are about as far off as the measured ones are large. Against 19 etch rates of Si, Ge and their compounds, each taken as one site's barrier, it's 27 kJ/mol (30%) off, and orders only 16 of 21 clear pairs rightly, so it doesn't predict selectivities. Its 22 activation energies are 30 kJ/mol (51%) too low on average. No molecule tested an oxidation, fluoride's attack on Si, or any bond of Si or Ge but Si–O, and nothing tested HfO₂, ZrO₂, a low-k film or any III–V compound but AlN. For bonds of Ge, ωB97M-V rightly makes SiGe slower than Si in TMAH, but with a barrier 40 kJ/mol (46%) too high. That of Ge in H₂O₂ is 57 (83%) too high, which wrongly makes it slower than Si there, though it really etches far faster. In our own tests, three new searches in place of the one, with an earlier and less thorough way of following them up, moved 102 barriers by 4 kJ/mol (6%) on average, 13 of them by over 10, and by at most 26. Converging and vibrating the structures again in a triple-zeta basis on every atom moved 21 smaller cases' barriers by 1.2 kJ/mol (1.4%) on average, and by at most 4. The forces leave out the grid's response. Adding it, on a finer grid, moved 34 structures' free energies by 0.3 kJ/mol on average (0.4% of a typical barrier), and by at most 3.", "separate_reactants": {"about": "The zero of every level is the cluster alone at 1 mol/L, and the etchant together with its waters at 1 mol/L, each in the continuum. The etchant's waters are arranged as in a further search, for forms with fewer hydrogen bonds, whose softer vibrations lower the free energy. ", "cluster": {"centre": "Ge2", "centre's_charge": 0.15, "centre's_neighbours": [{"atoms": "Ge2–Ge3", "group": "GeH₃, which leaves", "length_ang": 2.437, "bond_order": 0.99, "charge": 0.28}, {"atoms": "Ge2–Ge1", "group": "GeH₃", "length_ang": 2.437, "bond_order": 0.99, "charge": 0.28, "angle_from_the_leaving_atom": 111}, {"atoms": "Ge2–H7", "group": "H", "length_ang": 1.546, "bond_order": 0.97, "charge": -0.08, "angle_from_the_leaving_atom": 110}, {"atoms": "Ge2–H8", "group": "H", "length_ang": 1.546, "bond_order": 0.97, "charge": -0.08, "angle_from_the_leaving_atom": 110}], "highest_filled_eV": -9.348, "lowest_empty_eV": 1.337}, "etchant_with_its_waters": {"molecules": "F⁻ + 4 H₂O", "highest_filled_eV": -11.175, "imaginary_modes_counted_as_real_per_cm": ["52i", "10i"]}}, "mechanism": "direct: no adduct of the new group was found to lie on the path", "lowest_path_found": [{"point": "the reactants' complex", "molecules": "Ge₃H₈ + F⁻ + 4 H₂O", "free_energy_at_25_C_kJ_per_mol": {"ωB97M-V": 37.8, "PBE0-D3(BJ)": 36.5, "r²SCAN-D4": 37.6, "LC-ωPBE-D3(BJ)": 37.7, "ωB97M-V in C-PCM": 50.4}, "energy_without_thermal_terms_by_ωB97M-V_kJ_per_mol": -24.3, "centre": "Ge2", "centre's_charge": 0.14, "centre's_neighbours": [{"atoms": "Ge2–Ge3", "group": "GeH₃, which leaves", "length_ang": 2.436, "bond_order": 1.0, "charge": 0.28}, {"atoms": "Ge2–Ge1", "group": "GeH₃", "length_ang": 2.435, "bond_order": 1.0, "charge": 0.27, "angle_from_the_leaving_atom": 112}, {"atoms": "Ge2–H12", "group": "H", "length_ang": 1.547, "bond_order": 0.97, "charge": -0.08, "angle_from_the_leaving_atom": 109}, {"atoms": "Ge2–H13", "group": "H", "length_ang": 1.545, "bond_order": 0.96, "charge": -0.08, "angle_from_the_leaving_atom": 110}]}, {"point": "held point 1", "what": "No lower saddle was found for this part, in which Ge2–F4 forms and Ge2–Ge3 breaks. In its place this is the structure relaxed with Ge2–Ge3 held apart, from which DFT falls to the bonded side when it's let go.", "force_left_on_that_bond_eV_per_ang": 0.13, "free_energy_at_25_C_kJ_per_mol": {"ωB97M-V": 154.1, "PBE0-D3(BJ)": 161.8, "r²SCAN-D4": 159.0, "LC-ωPBE-D3(BJ)": 176.4, "ωB97M-V in C-PCM": 151.5}, "energy_without_thermal_terms_by_ωB97M-V_kJ_per_mol": 89.6, "centre": "Ge2", "centre's_charge": 0.72, "centre's_neighbours": [{"atoms": "Ge2–Ge3", "group": "GeH₃, which leaves", "length_ang": 3.996, "bond_order": 0.05, "charge": -0.41}, {"atoms": "Ge2–Ge1", "group": "GeH₃", "length_ang": 2.436, "bond_order": 0.97, "charge": 0.26, "angle_from_the_leaving_atom": 70}, {"atoms": "Ge2–F4", "group": "F", "length_ang": 1.847, "bond_order": 0.54, "charge": -0.59, "hydrogen_bonds_accepted": 1, "angle_from_the_leaving_atom": 165}, {"atoms": "Ge2–H12", "group": "H", "length_ang": 1.537, "bond_order": 0.95, "charge": -0.08, "angle_from_the_leaving_atom": 71}, {"atoms": "Ge2–H13", "group": "H", "length_ang": 1.535, "bond_order": 0.94, "charge": -0.09, "angle_from_the_leaving_atom": 95}]}, {"point": "intermediate 1", "what": "an intermediate with the bond broken and a new group on the centre", "molecules": "Ge₂H₅F + GeH₃⁻ + 4 H₂O", "free_energy_at_25_C_kJ_per_mol": {"ωB97M-V": 147.8, "PBE0-D3(BJ)": 152.8, "r²SCAN-D4": 148.2, "LC-ωPBE-D3(BJ)": 173.1, "ωB97M-V in C-PCM": 142.2}, "energy_without_thermal_terms_by_ωB97M-V_kJ_per_mol": 73.4, "centre": "Ge2", "centre's_charge": 0.67, "centre's_neighbours": [{"atoms": "Ge2–Ge3", "group": "GeH₃, which leaves", "length_ang": 3.578, "bond_order": 0.08, "charge": -0.34}, {"atoms": "Ge2–Ge1", "group": "GeH₃", "length_ang": 2.432, "bond_order": 0.97, "charge": 0.27, "angle_from_the_leaving_atom": 82}, {"atoms": "Ge2–F4", "group": "F", "length_ang": 1.886, "bond_order": 0.48, "charge": -0.62, "hydrogen_bonds_accepted": 1, "angle_from_the_leaving_atom": 160}, {"atoms": "Ge2–H12", "group": "H", "length_ang": 1.537, "bond_order": 0.94, "charge": -0.08, "angle_from_the_leaving_atom": 98}, {"atoms": "Ge2–H13", "group": "H", "length_ang": 1.53, "bond_order": 0.94, "charge": -0.09, "angle_from_the_leaving_atom": 66}]}, {"point": "held point 2", "what": "No lower saddle was found for this part, in which Ge2–O5 forms. In its place this is the structure relaxed with Ge2–O5 held apart, from which DFT falls to the bonded side when it's let go.", "force_left_on_that_bond_eV_per_ang": 0.0, "free_energy_at_25_C_kJ_per_mol": {"ωB97M-V": 152.6, "PBE0-D3(BJ)": 160.4, "r²SCAN-D4": 156.1, "LC-ωPBE-D3(BJ)": 174.2, "ωB97M-V in C-PCM": 150.3}, "energy_without_thermal_terms_by_ωB97M-V_kJ_per_mol": 87.0, "centre": "Ge2", "centre's_charge": 0.74, "centre's_neighbours": [{"atoms": "Ge2–Ge3", "group": "GeH₃, which leaves", "length_ang": 4.293, "bond_order": 0, "charge": -0.42}, {"atoms": "Ge2–Ge1", "group": "GeH₃", "length_ang": 2.436, "bond_order": 0.97, "charge": 0.26, "angle_from_the_leaving_atom": 66}, {"atoms": "Ge2–F4", "group": "F", "length_ang": 1.827, "bond_order": 0.57, "charge": -0.62, "hydrogen_bonds_accepted": 0, "angle_from_the_leaving_atom": 126}, {"atoms": "Ge2–O5", "group": "OH₂", "length_ang": 3.46, "bond_order": 0, "charge": -0.79, "hydrogen_bonds_accepted": 1, "angle_from_the_leaving_atom": 51}, {"atoms": "Ge2–H12", "group": "H", "length_ang": 1.537, "bond_order": 0.94, "charge": -0.1, "angle_from_the_leaving_atom": 131}, {"atoms": "Ge2–H13", "group": "H", "length_ang": 1.536, "bond_order": 0.94, "charge": -0.09, "angle_from_the_leaving_atom": 53}], "other_imaginary_modes_counted_as_real_per_cm": ["26i"]}, {"point": "intermediate 2", "what": "an intermediate with the bond broken and a new group on the centre", "molecules": "Ge₂H₇OF + GeH₃⁻ + 3 H₂O", "free_energy_at_25_C_kJ_per_mol": {"ωB97M-V": 149.8, "PBE0-D3(BJ)": 159.7, "r²SCAN-D4": 150.8, "LC-ωPBE-D3(BJ)": 173.4, "ωB97M-V in C-PCM": 137.2}, "energy_without_thermal_terms_by_ωB97M-V_kJ_per_mol": 77.8, "centre": "Ge2", "centre's_charge": 0.7, "centre's_neighbours": [{"atoms": "Ge2–Ge3", "group": "GeH₃, which leaves", "length_ang": 4.628, "bond_order": 0, "charge": -0.41}, {"atoms": "Ge2–Ge1", "group": "GeH₃", "length_ang": 2.435, "bond_order": 0.97, "charge": 0.25, "angle_from_the_leaving_atom": 62}, {"atoms": "Ge2–F4", "group": "F", "length_ang": 1.944, "bond_order": 0.41, "charge": -0.65, "hydrogen_bonds_accepted": 1, "angle_from_the_leaving_atom": 143}, {"atoms": "Ge2–O5", "group": "OH₂", "length_ang": 2.278, "bond_order": 0.27, "charge": -0.74, "hydrogen_bonds_accepted": 0, "angle_from_the_leaving_atom": 44}, {"atoms": "Ge2–H12", "group": "H", "length_ang": 1.533, "bond_order": 0.94, "charge": -0.09, "angle_from_the_leaving_atom": 76}, {"atoms": "Ge2–H13", "group": "H", "length_ang": 1.532, "bond_order": 0.94, "charge": -0.1, "angle_from_the_leaving_atom": 124}], "imaginary_modes_counted_as_real_per_cm": ["66i"]}, {"point": "saddle 1", "what": "Between the two ends of its descents, H18 moves from O5 to Ge3.", "unstable_mode_per_cm": "1391i", "that_mode_mostly_changes": ["O5–H18", "Ge3–H18"], "free_energy_at_25_C_kJ_per_mol": {"ωB97M-V": 171.4, "PBE0-D3(BJ)": 175.4, "r²SCAN-D4": 160.0, "LC-ωPBE-D3(BJ)": 185.5, "ωB97M-V in C-PCM": 157.1}, "energy_without_thermal_terms_by_ωB97M-V_kJ_per_mol": 111.1, "centre": "Ge2", "centre's_charge": 0.69, "centre's_neighbours": [{"atoms": "Ge2–Ge3", "group": "GeH₃, which leaves", "length_ang": 4.391, "bond_order": 0, "charge": -0.1}, {"atoms": "Ge2–Ge1", "group": "GeH₃", "length_ang": 2.432, "bond_order": 0.97, "charge": 0.25, "angle_from_the_leaving_atom": 66}, {"atoms": "Ge2–F4", "group": "F", "length_ang": 1.989, "bond_order": 0.37, "charge": -0.67, "hydrogen_bonds_accepted": 1, "angle_from_the_leaving_atom": 142}, {"atoms": "Ge2–O5", "group": "OH₂", "length_ang": 2.153, "bond_order": 0.35, "charge": -0.77, "hydrogen_bonds_accepted": 1, "angle_from_the_leaving_atom": 41}, {"atoms": "Ge2–H12", "group": "H", "length_ang": 1.536, "bond_order": 0.94, "charge": -0.1, "angle_from_the_leaving_atom": 75}, {"atoms": "Ge2–H13", "group": "H", "length_ang": 1.533, "bond_order": 0.94, "charge": -0.1, "angle_from_the_leaving_atom": 128}], "other_changing_bonds": [{"atoms": "Ge3–H18", "length_ang": 1.829, "bond_order": 0.57}, {"atoms": "O5–H18", "length_ang": 1.274, "bond_order": 0.36}]}, {"point": "the products' complex", "molecules": "Ge₂H₆OF⁻ + GeH₄ + 3 H₂O", "free_energy_at_25_C_kJ_per_mol": {"ωB97M-V": 72.0, "PBE0-D3(BJ)": 89.9, "r²SCAN-D4": 78.6, "LC-ωPBE-D3(BJ)": 77.2, "ωB97M-V in C-PCM": 73.1}, "energy_without_thermal_terms_by_ωB97M-V_kJ_per_mol": 20.6, "centre": "Ge2", "centre's_charge": 0.68, "centre's_neighbours": [{"atoms": "Ge2–Ge3", "group": "GeH₄, which leaves", "length_ang": 4.232, "bond_order": 0, "charge": 0.39}, {"atoms": "Ge2–Ge1", "group": "GeH₃", "length_ang": 2.424, "bond_order": 0.98, "charge": 0.26}, {"atoms": "Ge2–F4", "group": "F", "length_ang": 2.433, "bond_order": 0.15, "charge": -0.69, "hydrogen_bonds_accepted": 2}, {"atoms": "Ge2–O5", "group": "OH", "length_ang": 1.898, "bond_order": 0.61, "charge": -0.87, "hydrogen_bonds_accepted": 1}, {"atoms": "Ge2–H12", "group": "H", "length_ang": 1.537, "bond_order": 0.93, "charge": -0.11}, {"atoms": "Ge2–H13", "group": "H", "length_ang": 1.539, "bond_order": 0.93, "charge": -0.11}]}], "barrier": {"at_25_C_kJ_per_mol": {"ωB97M-V": 171.4, "PBE0-D3(BJ)": 175.4, "r²SCAN-D4": 160.0, "LC-ωPBE-D3(BJ)": 185.5, "ωB97M-V in C-PCM": 157.1}, "range_over_the_methods_kJ_per_mol": 28.4, "that_range_as_percent_of_ωB97M-V's_barrier": 17, "by_ωB97M-V_it_runs": "from the separate reactants to saddle 1", "its_parts_by_ωB97M-V_kJ_per_mol": {"energy_in_a_vacuum": 61.5, "the_continuum": 49.6, "zero_point_energy": -4.0, "thermal_enthalpy": -3.9, "minus_T_times_entropy": 68.2}, "the_same_rise_by_the_structures'_B3LYP-D4_kJ_per_mol": 176.9}, "rates": [{"celsius": 25, "barrier_by_ωB97M-V_kJ_per_mol": 171.4, "log10_of_the_rate_per_second_with_1_mol_per_L_of_etchant": {"ωB97M-V": -17.2, "PBE0-D3(BJ)": -17.9, "r²SCAN-D4": -15.2, "LC-ωPBE-D3(BJ)": -19.7, "ωB97M-V in C-PCM": -14.7}, "log10_of_the_dilute_rate_constant_from_the_separate_reactants_by_ωB97M-V_L_per_mol_s": -17.2}, {"celsius": 80, "barrier_by_ωB97M-V_kJ_per_mol": 183.3, "log10_of_the_rate_per_second_with_1_mol_per_L_of_etchant": {"ωB97M-V": -14.2, "PBE0-D3(BJ)": -14.8, "r²SCAN-D4": -12.6, "LC-ωPBE-D3(BJ)": -16.3, "ωB97M-V in C-PCM": -12.1}}], "net_reaction": {"about": "That bond's reaction with the neutral reagent, between separate molecules in the continuum with no explicit water, each at 1 mol/L but for water, which is pure. Against eight measured equilibria, ωB97M-V's net reactions are 28 kJ/mol (109%) too favourable for the four in which HF replaces a borate's OH, and 6 (47%) off on average for the rest. Against the NBS tables (Wagman et al., J. Phys. Chem. Ref. Data 11, Suppl. 2, 1982), ωB97M-V in SMD hydrates a lone HF 14 kJ/mol (43%) too weakly, and a water 4 kJ/mol (16%) too strongly, which by itself makes the side with HF too high.", "smiles": "F + [GeH3][GeH2][GeH3] >> [F][GeH2][GeH3] + [GeH4]", "free_energy_at_25_C_kJ_per_mol": {"ωB97M-V": -25.9, "PBE0-D3(BJ)": -11.1, "r²SCAN-D4": -23.6, "LC-ωPBE-D3(BJ)": -20.6, "CCSD(T)": -14.6, "ωB97M-V in C-PCM": -20.6}, "energy_without_thermal_terms_by_ωB97M-V_kJ_per_mol": -13.9}, "other_saddles_or_held_points": {"about": "These are the structures' own B3LYP-D4 energies, with no thermal terms, above the reactants' complex. None is on the paths above.", "list": [{"between": ["the products' complex", "intermediate 1"], "is_a_saddle": true, "energy_kJ_per_mol": 151.6, "changing_bonds_ang": ["Ge–H 1.75", "O–H 1.38"]}]}, "starts_in_the_search": 9664, "series": ["Ge–GeH₃, with H or GeH₃ on the centre, in which what changes is the number of GeH₃ groups on the centre", "Ge(GeH₃)–GeH₃, with H or OH on the centre, in which what changes is the number of OH groups on the centre", "Ge(GeH₃)–GeH₃, with H or F on the centre, in which what changes is the number of F groups on the centre", "MH₂ with two M′H₃ groups, one of which leaves, in which what changes is the elements M and M′", "GeH₂(GeH₃)–GeH₃ with each etchant"], "structures_ang": {"the separate cluster": ["Ge 0.078 -1.775 1.013", "Ge -0.942 0.286 0.205", "Ge 0.616 1.564 -1.163", "H 1.325 -1.458 1.865", "H -0.905 -2.591 1.881", "H 0.518 -2.656 -0.175", "H -2.202 -0.053 -0.624", "H -1.400 1.145 1.406", "H -0.028 2.865 -1.689", "H 1.074 0.728 -2.376", "H 1.867 1.945 -0.344"], "the reactants' complex": ["Ge -2.881 -0.685 -0.155", "Ge -0.963 -2.151 0.160", "Ge 0.342 -2.383 -1.883", "F 1.005 1.700 0.561", "O -0.809 1.200 2.390", "O 0.115 1.869 -1.899", "O 2.315 3.885 1.170", "O 2.632 -0.362 0.459", "H -3.824 -1.286 -1.220", "H -3.682 -0.522 1.155", "H -2.441 0.711 -0.634", "H -1.462 -3.551 0.589", "H -0.069 -1.625 1.306", "H -0.482 -3.134 -2.950", "H 1.643 -3.176 -1.633", "H 0.729 -1.009 -2.466", "H -0.129 1.379 1.689", "H -0.963 0.245 2.335", "H 0.442 1.799 -0.964", "H 0.062 0.951 -2.203", "H 1.822 3.048 0.960", "H 2.520 3.820 2.114", "H 2.067 -1.133 0.617", "H 2.010 0.410 0.502"], "held point 1": ["Ge 0.110 0.187 -1.881", "Ge -1.578 0.435 -0.141", "Ge 0.854 3.605 -0.131", "F -2.864 -0.820 -0.566", "O 1.333 1.082 2.143", "O -2.084 -3.315 0.242", "O 2.267 -1.466 1.418", "O 0.632 -3.070 -0.193", "H 1.505 0.025 -1.262", "H 0.076 1.415 -2.805", "H -0.241 -1.075 -2.696", "H -2.416 1.723 -0.160", "H -1.214 -0.002 1.285", "H -0.296 4.186 -1.077", "H 2.012 3.741 -1.227", "H 1.167 5.005 0.580", "H 0.480 0.945 2.585", "H 1.129 1.753 1.438", "H -2.286 -3.392 1.187", "H -2.452 -2.446 -0.023", "H 1.621 -1.945 0.854", "H 1.880 -0.580 1.589", "H -0.339 -3.148 -0.028", "H 0.704 -2.842 -1.132"], "intermediate 1": ["Ge -0.419 2.197 -1.051", "Ge -1.077 1.102 1.018", "Ge -2.687 -1.128 -1.271", "F 0.215 1.809 2.196", "O 2.461 0.269 1.633", "O 1.329 -2.252 1.706", "O 2.527 -0.070 -1.115", "O 0.675 -2.089 -1.008", "H 0.898 2.966 -0.829", "H -1.524 3.188 -1.461", "H -0.227 1.160 -2.170", "H -2.338 1.617 1.732", "H -0.772 -0.377 1.265", "H -2.591 0.211 -0.339", "H -3.953 -1.680 -0.453", "H -3.585 -0.369 -2.362", "H 1.735 0.882 1.867", "H 2.497 0.276 0.646", "H 1.730 -1.348 1.767", "H 0.533 -2.204 2.257", "H 1.810 -0.750 -1.185", "H 2.242 0.660 -1.684", "H -0.278 -1.862 -1.124", "H 0.797 -2.211 -0.036"], "held point 2": ["Ge -1.261 0.938 -2.105", "Ge 0.999 0.762 -1.215", "Ge -1.793 2.610 1.470", "F 2.017 1.610 -2.474", "O -0.691 -0.649 1.454", "O -0.679 -2.577 -0.443", "O 1.862 -3.220 0.406", "O 2.034 -0.977 2.008", "H -2.223 -0.002 -1.365", "H -1.750 2.391 -1.995", "H -1.199 0.535 -3.593", "H 1.622 -0.644 -1.200", "H 1.340 1.555 0.055", "H -2.078 3.427 2.824", "H -0.904 3.773 0.816", "H -3.151 3.086 0.762", "H 0.260 -0.626 1.710", "H -0.993 0.297 1.434", "H -0.679 -2.191 -1.332", "H -0.763 -1.802 0.170", "H 0.970 -3.040 0.015", "H 2.475 -3.192 -0.344", "H 2.068 -1.773 1.421", "H 2.516 -0.291 1.521"], "intermediate 2": ["Ge -0.429 0.192 -1.426", "Ge -1.433 0.326 0.788", "Ge 1.575 3.611 -0.467", "F -3.093 -0.534 0.252", "O 0.482 1.222 1.634", "O -2.268 -3.085 0.072", "O 1.981 -1.051 1.549", "O 0.498 -2.914 0.136", "H -0.712 1.496 -2.198", "H -1.063 -0.980 -2.203", "H 1.092 -0.018 -1.350", "H -2.110 1.626 1.238", "H -1.162 -0.722 1.873", "H 2.504 4.889 -0.189", "H 0.479 4.433 -1.298", "H 2.390 3.147 -1.766", "H 0.854 1.943 1.045", "H 1.132 0.472 1.600", "H -2.662 -2.182 0.089", "H -2.534 -3.460 -0.781", "H 2.795 -0.972 1.028", "H 1.421 -1.694 1.048", "H -0.490 -2.935 0.118", "H 0.755 -2.812 -0.793"], "saddle 1": ["Ge -0.510 -0.708 -1.506", "Ge -1.310 -0.275 0.750", "Ge -0.672 3.355 -1.637", "F -2.356 -1.966 0.778", "O -0.116 1.515 0.799", "O 2.347 0.362 0.953", "O 1.990 -2.358 0.611", "O -0.385 -3.812 1.095", "H 0.907 -0.148 -1.728", "H -1.457 -0.032 -2.520", "H -0.501 -2.222 -1.793", "H -2.583 0.559 0.966", "H -0.548 -0.718 2.004", "H -0.473 4.912 -1.497", "H -2.126 3.318 -2.241", "H 0.171 3.085 -2.940", "H -0.320 2.046 1.586", "H -0.341 2.293 -0.185", "H 1.474 0.836 0.916", "H 2.702 0.562 1.832", "H 2.096 -1.386 0.763", "H 2.733 -2.766 1.079", "H 0.415 -3.266 0.938", "H -1.136 -3.188 0.977"], "the products' complex": ["Ge 0.704 -0.658 -1.434", "Ge -0.515 -0.153 0.600", "Ge 1.761 3.312 -0.248", "F -2.335 -0.878 -0.843", "O 0.931 0.401 1.698", "O -2.086 -3.440 -1.106", "O 3.151 -1.127 1.462", "O -4.408 -0.370 0.620", "H 0.648 -2.172 -1.728", "H 2.189 -0.250 -1.314", "H 0.093 0.091 -2.634", "H -1.400 1.104 0.634", "H -1.068 -1.326 1.428", "H 2.984 2.401 -0.051", "H 2.182 4.568 -1.035", "H 0.676 2.559 -1.033", "H 0.642 0.574 2.607", "H 1.207 3.738 1.122", "H -1.157 -3.567 -1.346", "H -2.179 -2.450 -1.006", "H 3.293 -1.148 0.504", "H 2.338 -0.567 1.571", "H -3.601 -0.563 0.062", "H -4.050 -0.079 1.472"]}, "run_times": ["search by a learned potential (OrbMol-v2) plus a model of solvation (24 atoms): 594 s on 32 vCPUs (AMD EPYC).", "convergence of saddles, with the descents to their ends, by B3LYP-D4 in C-PCM water, in PySCF, 5 runs (24 atoms): 593 to 1,572 s each on 8 vCPUs (AMD EPYC, Intel Xeon).", "relaxation of the lowest candidates by B3LYP-D4 in C-PCM water, in PySCF, 4 runs (24 atoms): 381 to 465 s each on 8 vCPUs (AMD EPYC, Intel Xeon).", "vibrations by B3LYP-D4 in C-PCM water, in PySCF, 7 runs (24 atoms): 580 to 829 s each on 16 vCPUs (AMD EPYC, Intel Xeon).", "def2-TZVPD single points in PySCF, in four functionals in SMD water, and in ωB97M-V also in C-PCM and a vacuum, 14 runs (2 to 24 atoms): 11 to 974 s each on 4 vCPUs (AMD EPYC, Intel Xeon).", "search by a learned potential (OrbMol-v2) plus a model of solvation, 2 runs (11 to 13 atoms): 83 to 417 s each on 16 vCPUs (AMD EPYC).", "relaxation of the lowest candidates by B3LYP-D4 in C-PCM water, in PySCF, 5 runs (2 to 13 atoms): 12 to 125 s each on 4 vCPUs (AMD EPYC).", "vibrations by B3LYP-D4 in C-PCM water, in PySCF, 5 runs (2 to 13 atoms): 7 to 227 s each on 4 vCPUs (AMD EPYC).", "search by a learned potential (OrbMol-v2) plus a model of solvation, 3 runs (2 to 8 atoms): 11 to 151 s each on 4 vCPUs (AMD EPYC)."]}